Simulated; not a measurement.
{"formula": "Ba3WO6", "space_group": "P-1", "property": "Seebeck coefficient against doping and temperature", "of": {"carriers": "electrons"}, "method": {"name": "Boltzmann equation at a constant relaxation time, on HSE06's bands with spin–orbit coupling, as our own script fitted them to its levels and r²SCAN's", "program": "The DFT code and BoltzTraP2 26.3.1", "known_error": "In our only tests with gaps over 1 eV in r²SCAN, on three oxides and TiCoSb, whose gaps reach 2.2 eV, it fell short of all 14 measured coefficients, typically by a third. Our checks add no k-points between the lines that a note describes, so a value can occasionally be off by several times what they show, above all where many bands cross near an edge, as in a supercell."}, "notes": ["Each mass is that of one parabolic band with as many electrons and the same conductivity or Seebeck coefficient.", "The values without an axis are for grains of all orientations side by side. In so low a symmetry the axes are the conductivity's principal ones, which are found anew at each doping and temperature.", "While one sign of carrier conducts, the coefficient depends on how the relaxation time changes with energy, and not on its length. The second set of values has scattering in proportion to the density of states, which in doped crystals missed measurements by more, nearly always falling short, and sometimes had the wrong sign.", "The highest power factor is sought among the dopings of 10¹⁷ to 10²¹ per cm³ that give the coefficient the carriers' own sign, and leave the Fermi level within 0.5 eV of the gap.", "Doping only moves the Fermi level in the static crystal's bands, which is crude at 10²¹ per cm³. Phonon drag and polarons are left out, and whether the crystal can be so doped or so heated isn't calculated.", "The remaining notes are on the crystal's structure and ground state.", "In a wide-gap oxide of Ti, V, Nb, Ta, Mo or W, the gap in r²SCAN is typically 0 to 15% below the measured edge of absorption, by our tests."], "structure": {"cell": {"a": 6.063, "b": 6.541, "c": 8.785, "alpha": 86.46, "beta": 90.06, "gamma": 89.73}, "sites": [["Ba", "2i", 0.2462, 0.2945, 0.2423], ["Ba", "2i", 0.2461, 0.7775, 0.4989], ["Ba", "2i", 0.2488, 0.8219, 0.0348], ["W", "2i", 0.2542, 0.2224, 0.7358], ["O", "2i", 0.0043, 0.0321, 0.729], ["O", "2i", 0.0692, 0.4481, 0.686], ["O", "2i", 0.1975, 0.2331, 0.9531], ["O", "2i", 0.3076, 0.1777, 0.5255], ["O", "2i", 0.4428, 0.9771, 0.7911], ["O", "2i", 0.4831, 0.6198, 0.257]], "relaxed_in": "r²SCAN", "starting_structure": "a calculated one from the Alexandria database"}, "values": {"net_doping_per_cm3": [1e+18, 1e+19, 1e+20, 1e+21], "seebeck_coefficient_microvolt_per_K": {"300 K": [-551, -356, -175, -55], "600 K": [-653, -455, -262, -103], "900 K": [-709, -511, -315, -136]}, "seebeck_coefficient_with_scattering_by_density_of_states_microvolt_per_K": {"300 K": [-476, -283, -122, -9], "600 K": [-582, -385, -196, -37], "900 K": [-638, -440, -245, -68]}, "seebeck_coefficient_by_axis_microvolt_per_K": {"best conducting": {"300 K": [-551, -355, -174, -51], "600 K": [-650, -452, -259, -96], "900 K": [-703, -504, -308, -128]}, "second": {"300 K": [-542, -346, -169, -55], "600 K": [-648, -450, -259, -105], "900 K": [-710, -511, -316, -142]}, "third": {"300 K": [-570, -373, -187, -62], "600 K": [-668, -470, -276, -113], "900 K": [-721, -523, -326, -144]}}, "conductivity_over_relaxation_time_1e18_per_ohm_m_s": {"300 K": [0.029, 0.29, 2.8, 24], "600 K": [0.026, 0.26, 2.6, 21], "900 K": [0.022, 0.22, 2.2, 18]}, "conductivity_over_relaxation_time_by_axis_1e18_per_ohm_m_s": {"best conducting": {"300 K": [0.041, 0.41, 4.0, 33], "600 K": [0.036, 0.36, 3.5, 29], "900 K": [0.03, 0.3, 2.9, 24]}, "second": {"300 K": [0.03, 0.3, 2.8, 22], "600 K": [0.025, 0.25, 2.5, 20], "900 K": [0.021, 0.21, 2.1, 17]}, "third": {"300 K": [0.017, 0.17, 1.8, 17], "600 K": [0.017, 0.17, 1.7, 16], "900 K": [0.015, 0.15, 1.5, 14]}}, "fermi_level_above_the_conduction_band_bottom_eV": {"300 K": [-0.09, -0.03, 0.04, 0.2], "600 K": [-0.25, -0.13, -0.01, 0.18], "900 K": [-0.44, -0.27, -0.08, 0.14]}, "conductivity_mass_in_electron_masses": {"300 K": [0.96, 0.96, 0.99, 1.2], "600 K": [1.1, 1.1, 1.1, 1.3], "900 K": [1.3, 1.3, 1.3, 1.5]}, "seebeck_mass_in_electron_masses": {"300 K": [1.6, 1.6, 1.7, 1.9], "600 K": [1.7, 1.7, 1.7, 1.9], "900 K": [1.8, 1.8, 1.8, 1.8]}, "highest_power_factor_over_relaxation_time_1e10_W_per_m_K2_s": {"300 K": 9.3, "600 K": 25, "900 K": 35}, "doping_at_that_power_factor_per_cm3": {"300 K": 2e+20, "600 K": 5e+20, "900 K": 7e+20}, "seebeck_coefficient_at_that_power_factor_microvolt_per_K": {"300 K": -129, "600 K": -144, "900 K": -166}, "gap_of_these_bands_eV": 4.27}, "ground_state": {"method": "r²SCAN", "program": "dft", "energy_above_hull_meV_per_atom": 37, "magnetic_order": "none"}, "notes_on_the_results": {"notes": ["The bands are r²SCAN's, corrected by a fit to HSE06's own levels at 37 k-points. Near the edges the fit misses a point that is left out of it by about 2 meV, on average.", "The bands have a gap of 4.27 eV, against a gap of 3.28 eV in r²SCAN with spin–orbit coupling.", "Within 0.3 eV of their bottom, the conduction bands have minima at Γ (one valley), at the zone-boundary point k = (0.5, 0.5, 0) (one valley, 0.02 eV higher), at the zone-boundary point k = (0.5, 0.5, 0) (one valley, 0.19 eV higher), at the zone-boundary point k = (0, 0, 0.5) (one valley, 0.23 eV higher) and further off at other points. Here k is in the reciprocal axes of the conventional cell. Valleys with a barrier of under 15 meV between them count as one. Where two bands cross, the interpolation can make the crossing look like a valley.", "The sums count the calculated bands' states within 1.2 eV of the band edges, with BoltzTraP2's limit on the Fermi function's argument (fd._FD_XMAX) set to 60. For the second set, our script finds the mean squared velocity at each energy in bins of 0.005 meV, on up to eight randomly shifted k-meshes.", "BoltzTraP2 interpolated the bands from 844 k-points that symmetry leaves distinct, and misses further points near the edges by about 1 meV. The crystal's lattice planes lie up to 8.8 Å apart, so each k-point near a band edge was put on a line of 12 across the zone, at right angles to those planes. As a check, the sums were repeated with lines of half as many, and with a Fourier series that is smoother from one line to the next, each time with other random shifts. That changes the given tables of Seebeck coefficients and conductivities by 2% or less, with a coefficient's size taken as at least 86 μV/K and at most 500.", "The remaining notes are on the crystal's structure and ground state.", "The crystal lies 37 meV per atom above another structure of this formula, one built by analogy with a form of Sr₃WO₆, in space group P1."]}, "run_times": {"this_property": ["r²SCAN+SOC single point with band energies, 6 runs (20 atoms, 32 k-points): from 35 s to 2.1 min (both of those: bands at 81 k-points) on 16 vCPUs, summing to 7.0 min.", "Gaussian-process model of a hybrid's correction to the bands, 3 runs: 3 to 4 s each on 4 vCPUs (AMD EPYC), summing to 11 s.", "HSE06+SOC single point with band energies, 3 runs (20 atoms, 12 k-points, light settings): from 70 s (bands at 9 k-points) to 2.6 min (bands at 12 k-points) on 32 vCPUs, summing to 5.5 min.", "r²SCAN+SOC single point with band energies, 7 runs (20 atoms, 32 k-points): from 91 s (bands at 81 k-points) to 4.2 min (bands at 82 k-points) on 16 vCPUs (Intel Xeon), summing to 20 min.", "BoltzTraP2, band interpolation and Boltzmann transport, 3 runs (20 atoms, 22 bands): from 35 s to 52 s (both of those: 844 irreducible k-points) on 4 vCPUs (Intel Xeon), summing to 2.2 min.", "BoltzTraP2, band interpolation and search for valleys (20 atoms, 22 bands, 279 irreducible k-points): 8 s on 4 vCPUs (Intel Xeon).", "Together these used 10 vCPU-hours."]}}